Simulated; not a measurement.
{"formula": "Mg3As2", "space_group": "Ia-3", "property": "lattice thermal conductivity", "of": {"temperature_K": 300}, "method": {"name": "the phonons' Boltzmann equation with three-phonon, four-phonon and isotope scattering, and wave-like tunnelling between branches, on forces from r²SCAN", "program": "The DFT code, phono3py 4.13 and FourPhonon 1.3, with our own scripts for the force constants and the isotopes' scattering", "known_error": "In our test of r²SCAN near 300 K on 44 crystals that are bonded in three dimensions, it lay typically 13% above single crystals' measured values and 50% above polycrystals', and one in ten was off by a factor of 2. Our tests used an earlier version of our scripts."}, "notes": ["The conductivity is a mean over directions, for the perfect lattice as it is at 0 K, whether or not that survives to this temperature.", "The force constants were fitted to the forces in 36 randomly displaced supercells, with Born charges found by perturbation theory with r²SCAN.", "The strongest bonds set the cubic forces' share, which says little of a loosely held atom.", "The carriers' medians are weighted by the heat that each mode carries, and that of the free path needn't be the product of the other two. These medians follow whichever modes still carry the heat, so more scattering can raise them.", "Branches are counted from the lowest at each wavevector.", "The phonons' mesh has 125 wavevectors, and a listed mode's share of the heat is that of all its equivalent wavevectors together. The modes nearest Γ also stand for the longer waves that the mesh misses, so their shares, and those of the lowest frequencies, depend on the mesh.", "Tunnelling between branches is in the conductivity, and is left out of the shares of the heat and of the medians.", "An element's sites are numbered in the order in which the structure lists them.", "Wavevectors q are in the reciprocal axes of the conventional cell.", "The remaining notes are on the crystal's structure and ground state.", "The gap in r²SCAN is typically 20 to 30% too narrow, by our tests."], "structure": {"cell": {"a": 12.362}, "sites": [["Mg", "48e", 0.105, 0.1357, 0.6295], ["As", "8a", 0, 0, 0], ["As", "24d", 0.2722, 0, 0.25]], "relaxed_in": "r²SCAN", "starting_structure": "a calculated one from the Materials Project"}, "values": {"conductivity_W_per_m_K": null, "isotopically_pure_conductivity_W_per_m_K": null, "conductivity_in_100_nm_grains_W_per_m_K": 2.8, "frequency_below_which_heat_is_carried_in_100_nm_grains_cm-1": {"50%": 55, "90%": 123}, "percent_of_heat_by_the_lowest_three_branches_in_100_nm_grains": 54, "lattice_thermal_diffusivity_mm2_per_s": null, "isochoric_heat_capacity_MJ_per_m3_K": 1.61, "heat_carriers": null, "frequency_below_which_heat_is_carried_cm-1": {"50%": 41, "90%": 99}, "percent_of_heat_by_frequency_cm-1": {"0 to 40": 38, "40 to 60": 32, "60 to 80": 16, "80 to 100": 4, "100 to 120": 4, "120 to 140": 2, "over 140": 4}, "percent_of_heat_by_branch": {"1": 28, "2": 21, "3": 22, "4": 1, "5": 1, "6": 8, "7 to 120": 19}, "modes_that_carry_the_most_heat": [{"branch": 3, "at": "q = (1/5, 1/5, 0)", "equivalent_wavevectors": 12, "frequency_cm-1": 42, "speed_km_per_s": 5.2, "lifetime_ps": 35, "percent_of_heat": 15.4}, {"branch": 1, "at": "q = (1/5, 1/5, 0)", "equivalent_wavevectors": 12, "frequency_cm-1": 20, "speed_km_per_s": 2.6, "lifetime_ps": 120, "percent_of_heat": 13.3}, {"branch": 2, "at": "q = (1/5, 1/5, 0)", "equivalent_wavevectors": 12, "frequency_cm-1": 26, "speed_km_per_s": 3.4, "lifetime_ps": 48, "percent_of_heat": 8.8}, {"branch": 6, "at": "q = (2/5, 1/5, 1/5)", "equivalent_wavevectors": 24, "frequency_cm-1": 71, "speed_km_per_s": 4.4, "lifetime_ps": 16, "percent_of_heat": 7.4}, {"branch": 1, "at": "q = (2/5, 1/5, 1/5)", "equivalent_wavevectors": 24, "frequency_cm-1": 37, "speed_km_per_s": 2.8, "lifetime_ps": 33, "percent_of_heat": 6.1}, {"branch": 2, "at": "q = (2/5, 1/5, 1/5)", "equivalent_wavevectors": 24, "frequency_cm-1": 39, "speed_km_per_s": 2.6, "lifetime_ps": 26, "percent_of_heat": 4.1}, {"branch": 3, "at": "q = (2/5, 0, 0)", "equivalent_wavevectors": 6, "frequency_cm-1": 54, "speed_km_per_s": 4.7, "lifetime_ps": 27, "percent_of_heat": 4.0}, {"branch": 1, "at": "q = (2/5, 2/5, 0)", "equivalent_wavevectors": 12, "frequency_cm-1": 39, "speed_km_per_s": 2.3, "lifetime_ps": 37, "percent_of_heat": 2.2}], "heat_capacity_weighted_anharmonic_linewidth_percent_of_frequency": 1.1, "cubic_forces_at_classical_thermal_displacements_percent_of_harmonic": 20, "four_phonon_percent_of_heat_carrying_phonons_scattering": null, "tunnelling_percent_of_conductivity": null}, "ground_state": {"method": "r²SCAN", "program": "dft", "energy_above_hull_meV_per_atom": 0, "magnetic_order": "none"}, "notes_on_the_results": {"notes": ["The isotopes' scattering is by Tamura's formula, with each atom's density of modes from our own sum over 8,333 wavevectors, in place of phono3py's widths. The Boltzmann equation's time includes two further solutions that were made as checks.", "The bulk crystal's conductivity isn't settled, since in the relaxation-time approximation it changes by 21% between a coarser mesh of phonons and this one. That goes for the figures that rest on it too, and the value in grains and the shares of the heat are only rough.", "The conductivity would be 4% higher without four-phonon scattering, and 1% higher in the relaxation-time approximation.", "Our own correction for the longest sound waves, which phono3py's mesh samples poorly, gives 18% of the conductivity.", "The grains' walls are taken to scatter every phonon. The conductivity in grains includes 0.42 W/(m K) of tunnelling, which was calculated again with the walls' scattering added to the modes' widths.", "Tunnelling isn't calculated again for the mean values without four-phonon scattering and with one isotope of each element, but is held at 0.43 W/(m K).", "By the fitted force constants, the lowest optical mode at Γ is 69 cm⁻¹, with 80% of its kinetic energy on As (66% on As1 and 14% on As2) and 20% on Mg; and the lowest mode of the waves that double the cell, at N, is 48 cm⁻¹, moving the atoms mostly across the wavevector, with 71% of its kinetic energy on As (49% on As2 and 21% on As1) and 29% on Mg. A mode can be low because its atoms are heavy, so these shares needn't show which atom is held most loosely.", "A separate calculation of its harmonic spectrum, by frozen waves, found no imaginary mode at its own wavevectors."]}, "run_times": {"this_property": ["Drawing of randomly displaced supercells: 3 s on 4 vCPUs (AMD EPYC).", "r²SCAN single point, 40 runs: from 19 s (120 atoms, 2 k-points) to 80 s (200 atoms, 2×2×2 k-mesh) on 16 vCPUs, summing to 25 min.", "r²SCAN DFPT permittivity and Born charges with their ground state (40 atoms, 3×3×3 k-mesh, further k-points of its own for the field's response): 42 s on 16 vCPUs (AMD EPYC).", "phono3py and FourPhonon, phonon Boltzmann transport with three-phonon scattering and randomly sampled four-phonon processes, after a fit of force constants to given forces (40 atoms, 125 three-phonon q-points): 5.4 min on 16 vCPUs (AMD EPYC).", "Together these used 8.3 vCPU-hours."]}}